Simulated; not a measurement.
{"formula": "YPdZn", "space_group": "Pnma", "property": "surface energy and work function", "of": {"face": "(1 0 0)", "termination": "Y, with Zn at 0.66 Å beneath it as cut"}, "method": {"name": "r²SCAN on a slab", "program": "dft", "known_error": "In our r²SCAN tests, work functions were 0.2 eV too low on average and up to 0.7 (37 faces of 16 crystals), and five elements' mean surface energies within 21% of measurement; compounds' are untested."}, "notes": ["The surface stress is rough: in our test on one face of a metal, it went from 0.8 to 1.9 N/m with the mesh and the thickness.", "The slab is bare and stoichiometric. A learned potential (PET-OMat) chose its cut and starting positions, from which r²SCAN relaxed it. A reconstruction may have been missed, and no other thickness was tried."], "structure": {"cell": {"a": 6.974, "b": 4.135, "c": 8.073}, "sites": [["Y", "4c", 0.0439, 0.25, 0.1908], ["Pd", "4c", 0.2552, 0.25, 0.8838], ["Zn", "4c", 0.1392, 0.25, 0.5656]], "relaxed_in": "r²SCAN", "starting_structure": "a calculated one from the Materials Project", "slab": {"atoms": 24, "thickness_A": 13.9, "surface_cell": {"a": 4.13, "b": 8.07, "gamma": 90.0}}}, "values": {"surface_energy_J_per_m2": 1.38, "work_function_eV": 2.94, "tensile_surface_stress_averaged_over_directions_N_per_m": 0.9, "outer_atoms_move_out_from_slab_middle_A": {"Y": -0.17}}, "ground_state": {"method": "r²SCAN", "program": "dft", "energy_above_hull_meV_per_atom": 0, "magnetic_order": "none"}, "notes_on_the_results": {"notes": ["The cut breaks 18.0 Y–Zn (3.13 to 3.50 Å), 12.0 Y–Pd (3.00 Å), 6.0 Pd–Zn (2.71 Å), 6.0 Y–Y (3.62 Å) and 6.0 Zn–Zn (3.03 Å) bonds per nm², for the two new faces together."]}, "run_times": {"this_property": ["The learned potential PET-OMat, first guess at the structure, which DFT may not use (12 atoms): 14 s on 4 vCPUs (AMD EPYC).", "The learned potential PET-OMat, screening and relaxations of candidate slabs, 3 runs (at most 112 atoms): from 43 s (1 face) to 2.9 min (13 faces) on 16 vCPUs, summing to 4.5 min.", "r²SCAN relaxation in a fixed cell, 4 runs (cell with vacuum, 5 steps): from 32 s (24 atoms, 45 k-points) to 81 s (48 atoms, 20 k-points) on 16 vCPUs (AMD EPYC), summing to 3.8 min.", "r²SCAN single point, 7 runs: from 19 s (12 atoms, 980 k-points) to 56 s (24 atoms, 112 k-points, cell with vacuum) on 16 vCPUs (AMD EPYC), summing to 3.7 min.", "Together these used 3.2 vCPU-hours.", "These runs were for 4 cuts of its faces together."]}}